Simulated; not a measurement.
{"formula": "CdAl2Te2Se2", "space_group": "P1", "property": "electric field gradients and quadrupole couplings", "method": {"name": "r²SCAN+rVV10", "program": "dft", "known_error": "In our tests on 74 crystals, 83 quadrupole couplings of various elements lay typically 10% from the measured ones, and within 25% four times in five, though small ones can be far off."}, "notes": ["The gradients are for atoms at rest. Vzz is the tensor's principal value of largest size. A coupling is the size of eQVzz/h, for the isotope's tabulated quadrupole moment Q (Stone, IAEA, INDC(NDS)-0833, 2021). A site's number counts its element's sites in the structure's order.", "Spin–orbit coupling is left out, which can move the gradients at and beside Te. In our tests it moved some heavy elements' by next to nothing, and Bi's in Bi₂Se₃ by over half.", "The remaining notes are on the crystal's structure and ground state.", "The gap in r²SCAN+rVV10 is typically 20 to 30% too narrow, by our tests."], "structure": {"cell": {"a": 5.953, "b": 6.022, "c": 6.965, "alpha": 114.32, "beta": 114.47, "gamma": 90.21}, "sites": [["Cd", "1a", 0, 0, 0], ["Al", "1a", 0.5025, 0.4677, 0.0066], ["Al", "1a", 0.7276, 0.2385, 0.5041], ["Te", "1a", 0.1347, 0.5877, 0.7221], ["Te", "1a", 0.8833, 0.8513, 0.2861], ["Se", "1a", 0.3962, 0.3838, 0.2713], ["Se", "1a", 0.5955, 0.1207, 0.7388]], "relaxed_in": "r²SCAN+rVV10", "starting_structure": "a calculated one from the Open Quantum Materials Database"}, "values": {"sites": {"Cd": {"Vzz_1e21_V_per_m2": 2.1, "asymmetry": 0.29}, "Al1": {"Vzz_1e21_V_per_m2": -0.43, "asymmetry": 0.21, "Vzz_axis": "at 37° to its shortest bond (to Se)", "isotope": "27Al", "quadrupole_coupling_size_MHz": 1.53, "highest_NQR_line_MHz": 0.454}, "Al2": {"Vzz_1e21_V_per_m2": 0.46, "asymmetry": 0.51, "Vzz_axis": "at 74° to its shortest bond (to Se)", "isotope": "27Al", "quadrupole_coupling_size_MHz": 1.62, "highest_NQR_line_MHz": 0.464}, "Te1": {"Vzz_1e21_V_per_m2": -22.0, "asymmetry": 0.43}, "Te2": {"Vzz_1e21_V_per_m2": -21.6, "asymmetry": 0.46}, "Se1": {"Vzz_1e21_V_per_m2": -14.0, "asymmetry": 0.51}, "Se2": {"Vzz_1e21_V_per_m2": -14.1, "asymmetry": 0.45}}}, "ground_state": {"method": "r²SCAN+rVV10", "program": "dft", "energy_above_hull_meV_per_atom": 18, "magnetic_order": "none"}, "notes_on_the_results": {"notes": ["By Löwdin's projections, Al1's p orbital along the axis of Vzz holds 0.57 electrons, and the two across it 0.59 each on average; Al2's p orbital along the axis of Vzz holds 0.61 electrons, and the two across it 0.58 each on average. These counts move charge from anions to cations, so they compare only between sites with like neighbours, and to about 0.03 electron. In our tests an imbalance of under 0.2 electron followed the gradient poorly."]}, "run_times": {"this_property": ["r²SCAN+rVV10 single point with electric field gradients (7 atoms, 216 k-points): 7 s on 16 vCPUs (AMD EPYC).", "r²SCAN+rVV10 single point (7 atoms, 216 k-points): 9 s on 16 vCPUs (AMD EPYC).", "Together these used 4.3 vCPU-minutes."]}}